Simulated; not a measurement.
{"formula": "KTcF5", "space_group": "C2/c", "property": "orbital make-up of the electronic states", "method": {"name": "r²SCAN, with Löwdin's projections of the states", "program": "our DFT code", "known_error": "In our tests on 61 crystals, our DFT code and VASP agreed within 0.05 eV on a centre and 1 point on a share nine times in ten, but another choice of orbitals often changes a share by 10 to 60% of itself, and typically moves a centre by 0.1 eV, or by 0.3 for an early metal's d and 0.7 for a metal's p."}, "notes": ["Our DFT code projects the states on free atoms' orbitals, made orthogonal by Löwdin's method, and our own script averages over energy, so counts and shares are approximate.", "A shell's centre is the mean energy of the middle 80% of its filled states, over all its element's atoms, and its marks are the means around their 10% and 90% points. Its count includes its share of the bonds, so a formally empty shell has one too.", "What a shell has below the lowest energy that is counted, as in the 2s bands of N, O and F, is left out, so its count can be short.", "Energies are from the valence-band top, and states are counted down to −12 eV, or −17 for K 3p. A shell may have gaps between its marks, so its centre is a mean and needn't be a level. Weight in a distant band can pull a mark far out, and the centre too.", "The shares of the highest filled and the lowest empty state are means over any states that are degenerate with them. Those within 0.3 eV can differ, since a flatter band nearby can outweigh that state.", "The rest of the states lies in shells that aren't named, such as most elements' outer s, or in no orbital, as between the atoms. Most metals' empty p shells aren't projected on, so their neighbours' counts and shares take in part of that weight.", "The remaining notes are on the crystal's structure and ground state.", "r²SCAN can choose the wrong magnetic order, or give one to a crystal that really has none."], "caution": "The crystal's structure or ground state is in some doubt; see the notes after the results.", "values": {"filled_shells": {"K 3p": {"electrons_per_atom": 6.0, "centre_eV": -11.46, "lower_mark_eV": -11.5, "upper_mark_eV": -11.4}, "Tc 4d": {"electrons_per_atom": 4.5, "centre_eV": -3.55, "lower_mark_eV": -6.8, "upper_mark_eV": -0.2}, "F 2p": {"electrons_per_atom": 5.6, "centre_eV": -4.28, "lower_mark_eV": -6.5, "upper_mark_eV": -2.8}}, "shares_within_0.3_eV_of_the_valence_band_top_percent": {"Tc 4d": 61, "F 2p": 38, "the rest": 2}, "shares_within_0.3_eV_of_the_conduction_band_bottom_percent": {"Tc 4d": 81, "F 2p": 15, "the rest": 5}, "shares_of_the_highest_filled_state_percent": {"Tc 4d": 60, "F 2p": 38, "the rest": 1}, "shares_of_the_lowest_empty_state_percent": {"Tc 4d": 79, "F 2p": 12, "the rest": 8}}, "structure": {"cell": {"a": 9.744, "b": 7.329, "c": 7.87, "beta": 113.1}, "sites": [["K", "4e", 0, 0.469, 0.25], ["Tc", "4a", 0, 0, 0], ["F", "4e", 0, 0.0509, 0.25], ["F", "8f", 0.0149, 0.2595, 0.9747], ["F", "8f", 0.2121, 0.0206, 0.6061]], "relaxed_in": "r²SCAN", "starting_structure": "a calculated one from the Alexandria database"}, "ground_state": {"method": "r²SCAN", "program": "our DFT code", "energy_above_hull_meV_per_atom": 18, "magnetic_order": "antiferromagnetic"}, "notes_on_the_results": {"notes": ["The highest energy at which K 3p holds most of the states is −11.37 eV, and the next band begins 2.65 eV above that.", "The remaining notes are on the crystal's structure and ground state.", "Without a U, the gap in r²SCAN of a compound with moments on an open d shell can be several times too narrow."]}, "run_times": {"this_property": ["Our DFT code, r²SCAN single point with density of states (14 atoms, 100 k-points, 800-point k-mesh for the density of states, spin-polarised): 65 s on 16 vCPUs (AMD EPYC)."]}}